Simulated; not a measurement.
{"formula": "C2H6BiN9OS", "space_group": "P-1", "property": "orbital make-up of the electronic states", "method": {"name": "r²SCAN+rVV10, with Löwdin's projections of the states", "program": "our DFT code", "known_error": "In our tests on 61 crystals, our DFT code and VASP agreed within 0.05 eV on a centre and 1 point on a share nine times in ten, but another choice of orbitals often changes a share by 10 to 60% of itself, and typically moves a centre by 0.1 eV, or by 0.3 for an early metal's d and 0.7 for a metal's p."}, "notes": ["Our DFT code projects the states on free atoms' orbitals, made orthogonal by Löwdin's method, and our own script averages over energy, so counts and shares are approximate.", "A shell's centre is the mean energy of the middle 80% of its filled states, over all its element's atoms, and its marks are the means around their 10% and 90% points. Its count includes its share of the bonds, so a formally empty shell has one too.", "What a shell has below the lowest energy that is counted, as in the 2s bands of N, O and F, is left out, so its count can be short.", "Energies are from the valence-band top, and states are counted down to −12 eV, or −17 for Bi 6s. A shell may have gaps between its marks, so its centre is a mean and needn't be a level. Weight in a distant band can pull a mark far out, and the centre too.", "The shares of the highest filled and the lowest empty state are means over any states that are degenerate with them. Those within 0.3 eV can differ, since a flatter band nearby can outweigh that state.", "The rest of the states lies in shells that aren't named, such as most elements' outer s, or in no orbital, as between the atoms.", "These states are calculated without spin–orbit coupling, which would split Bi 6p.", "The remaining notes are on the crystal's structure and ground state.", "r²SCAN makes azides too stable beside N₂. So an azide can seem stable though the real one would release energy by giving off N₂.", "Without spin–orbit coupling, the gap in r²SCAN+rVV10 of a compound of Pb, Bi or Po can be far wider than the real one, as it is in PbTe and Bi₂Te₃.", "With spin–orbit coupling a gap in r²SCAN+rVV10 is usually too narrow, so it needn't be nearer the real one than the gap without."], "values": {"filled_shells": {"Bi 6s": {"electrons_per_atom": 1.9, "centre_eV": -9.07, "lower_mark_eV": -11.5, "upper_mark_eV": -2.2}, "Bi 6p": {"electrons_per_atom": 1.5, "centre_eV": -5.22, "lower_mark_eV": -8.3, "upper_mark_eV": -1.4}, "C 2p": {"electrons_per_atom": 3.4, "centre_eV": -5.43, "lower_mark_eV": -7.5, "upper_mark_eV": -3.3}, "O 2p": {"electrons_per_atom": 4.8, "centre_eV": -3.56, "lower_mark_eV": -7.5, "upper_mark_eV": -1.0}, "N 2p": {"electrons_per_atom": 3.2, "centre_eV": -4.61, "lower_mark_eV": -7.7, "upper_mark_eV": -0.6}, "H 1s": {"electrons_per_atom": 0.6, "centre_eV": -5.61, "lower_mark_eV": -9.1, "upper_mark_eV": -3.8}, "S 3p": {"electrons_per_atom": 2.7, "centre_eV": -4.81, "lower_mark_eV": -7.2, "upper_mark_eV": -1.0}}, "shares_within_0.3_eV_of_the_valence_band_top_percent": {"N 2p": 83, "Bi 6s": 8, "O 2p": 3, "S 3p": 1, "Bi 6p": 1, "C 2p": 1, "the rest": 2}, "shares_within_0.3_eV_of_the_conduction_band_bottom_percent": {"N 2p": 53, "Bi 6p": 38, "S 3p": 1, "O 2p": 1, "the rest": 6}, "shares_of_the_highest_filled_state_percent": {"N 2p": 76, "Bi 6s": 10, "O 2p": 6, "S 3p": 3, "C 2p": 2, "the rest": 2}, "shares_of_the_lowest_empty_state_percent": {"N 2p": 52, "Bi 6p": 39, "O 2p": 1, "S 3p": 1, "the rest": 5}}, "structure": {"cell": {"a": 6.309, "b": 6.876, "c": 11.391, "alpha": 98.26, "beta": 103.97, "gamma": 104.64}, "sites": [["Bi", "2i", 0.2221, 0.3259, 0.0457], ["C", "2i", 0.121, 0.1533, 0.4055], ["C", "2i", 0.4193, 0.7381, 0.5595], ["O", "2i", 0.3105, 0.3697, 0.2657], ["N", "2i", -0.0083, 0.6207, 0.3226], ["N", "2i", 0.0064, 0.5943, 0.2239], ["N", "2i", 0.0224, 0.5657, 0.1195], ["N", "2i", 0.1272, 0.9336, 0.9242], ["N", "2i", 0.2715, 0.8722, 0.8948], ["N", "2i", 0.4087, 0.812, 0.8633], ["N", "2i", 0.411, 0.1652, 0.6944], ["N", "2i", 0.4394, 0.2595, 0.7911], ["N", "2i", 0.4705, 0.3597, 0.8932], ["H", "2i", 0.0489, 0.8851, 0.6596], ["H", "2i", 0.1323, 0.0258, 0.451], ["H", "2i", 0.1601, 0.2954, 0.4737], ["H", "2i", 0.2857, 0.6721, 0.6002], ["H", "2i", 0.3889, 0.8715, 0.5258], ["H", "2i", 0.4295, 0.6266, 0.4846], ["S", "2i", 0.3197, 0.176, 0.3169]], "relaxed_in": "r²SCAN+rVV10", "starting_structure": "a measured one from the Crystallography Open Database"}, "ground_state": {"method": "r²SCAN+rVV10", "program": "our DFT code", "energy_above_hull_meV_per_atom": 437, "magnetic_order": "none"}, "run_times": {"this_property": ["Our DFT code, r²SCAN+rVV10 single point with density of states (40 atoms, 60 k-points, 540-point k-mesh for the density of states): 1.9 min on 16 vCPUs (AMD EPYC)."]}}